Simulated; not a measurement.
{"formula": "IrSbS4", "space_group": "C2/m", "property": "orbital make-up of the electronic states", "method": {"name": "r²SCAN+rVV10, with Löwdin's projections of the states", "program": "our DFT code", "known_error": "In our tests on 61 crystals, our DFT code and VASP agreed within 0.05 eV on a centre and 1 point on a share nine times in ten, but another choice of orbitals often changes a share by 10 to 60% of itself, and typically moves a centre by 0.1 eV, or by 0.3 for an early metal's d and 0.7 for a metal's p."}, "notes": ["Our DFT code projects the states on free atoms' orbitals, made orthogonal by Löwdin's method, and our own script averages over energy, so counts and shares are approximate.", "A shell's centre is the mean energy of the middle 80% of its filled states, over all its element's atoms, and its marks are the means around their 10% and 90% points. Its count includes its share of the bonds, so a formally empty shell has one too.", "Energies are from the valence-band top, and states are counted down to −12 eV, or −17 for Sb 5s, Sb 5p and S 3p. A shell may have gaps between its marks, so its centre is a mean and needn't be a level. Weight in a distant band can pull a mark far out, and the centre too.", "The shares of the highest filled and the lowest empty state are means over any states that are degenerate with them. Those within 0.3 eV can differ, since a flatter band nearby can outweigh that state.", "The rest of the states lies in shells that aren't named, such as most elements' outer s, or in no orbital, as between the atoms. Most metals' empty p shells aren't projected on, so their neighbours' counts and shares take in part of that weight.", "These states are calculated without spin–orbit coupling, which would split Ir 5d and Sb 5p.", "The remaining notes are on the crystal's structure and ground state.", "The gap in r²SCAN+rVV10 is typically 20 to 30% too narrow, by our tests."], "structure": {"cell": {"a": 12.655, "b": 3.603, "c": 6.203, "beta": 117.77}, "sites": [["Ir", "2a", 0, 0, 0], ["Sb", "2d", 0, 0.5, 0.5], ["S", "4i", 0.1238, 0, 0.8083], ["S", "4i", 0.3874, 0, 0.7421]], "relaxed_in": "r²SCAN+rVV10", "starting_structure": "a calculated one from the Alexandria database"}, "values": {"filled_shells": {"Ir 5d": {"electrons_per_atom": 7.5, "centre_eV": -2.75, "lower_mark_eV": -5.4, "upper_mark_eV": -0.5}, "Sb 5s": {"electrons_per_atom": 1.5, "centre_eV": -9.98, "lower_mark_eV": -15.1, "upper_mark_eV": -4.0}, "Sb 5p": {"electrons_per_atom": 2.4, "centre_eV": null, "lower_mark_eV": null, "upper_mark_eV": -1.8}, "S 3p": {"electrons_per_atom": 4.4, "centre_eV": -3.25, "lower_mark_eV": -6.2, "upper_mark_eV": -0.8}}, "shares_within_0.3_eV_of_the_valence_band_top_percent": {"S 3p": 58, "Ir 5d": 38, "Sb 5p": 1, "the rest": 3}, "shares_within_0.3_eV_of_the_conduction_band_bottom_percent": {"S 3p": 60, "Sb 5s": 20, "Ir 5d": 14, "Sb 5p": 1, "the rest": 4}, "shares_of_the_highest_filled_state_percent": {"S 3p": 57, "Ir 5d": 39, "Sb 5p": 1, "the rest": 3}, "shares_of_the_lowest_empty_state_percent": {"S 3p": 65, "Sb 5s": 29, "the rest": 6}}, "ground_state": {"method": "r²SCAN+rVV10", "program": "our DFT code", "energy_above_hull_meV_per_atom": 0, "magnetic_order": "none"}, "notes_on_the_results": {"notes": ["Part of Sb 5p lies far down, among the s bands, which pull its lower mark down to −13.7 eV, and can pull its centre too, which comes out at −6.43 eV, so neither is given as a value."]}, "run_times": {"this_property": ["Our DFT code, r²SCAN+rVV10 single point with density of states (6 atoms, 245 k-points, 2,560-point k-mesh for the density of states): 17 s on 16 vCPUs (AMD EPYC)."]}}